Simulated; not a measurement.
{"formula": "Sc2AgAu", "space_group": "P4/mmm", "property": "Bader charges", "method": {"name": "r²SCAN, with Bader's analysis of the density", "program": "our DFT code", "known_error": "In our tests on over 100 crystals, our DFT code's and VASP's mean charges of an element differed by 0.01 e in the median, and by about 0.3 e at most, in perchlorates, where our DFT code's match a calculation with all the electrons."}, "notes": ["A Bader charge is not an oxidation state: in a salt it's usually smaller, and in an alloy it also counts how the atoms share the space.", "Our own script averages the atoms' charges, and gives any maximum of the density on a bond between two like atoms of a non-metal or metalloid to those atoms.", "Electrons between the atoms, as in an electride, count as an atom's unless the density has a maximum there.", "The values leave out spin–orbit coupling."], "caution": "The crystal's structure or ground state is in some doubt; see the notes after the results.", "structure": {"cell": {"a": 3.402, "c": 6.787}, "sites": [["Sc", "2g", 0, 0, 0.2546], ["Ag", "1c", 0.5, 0.5, 0], ["Au", "1d", 0.5, 0.5, 0.5]], "relaxed_in": "r²SCAN", "starting_structure": "a calculated one from the Open Quantum Materials Database"}, "values": {"mean_charges_e": {"Sc": 1.61, "Ag": -1.44, "Au": -1.78}, "mean_basin_volumes_Å3": {"Sc": 11.5, "Ag": 26.9, "Au": 28.6}}, "ground_state": {"method": "r²SCAN", "program": "our DFT code", "energy_above_hull_meV_per_atom": 23, "magnetic_order": "none"}, "notes_on_the_results": {"notes": ["The remaining notes are on the crystal's structure and ground state.", "Another structure of this formula, one from the Materials Project in space group Fm-3m, lies 8 meV per atom below the crystal."]}, "run_times": {"this_property": ["Our DFT code, r²SCAN single point with Bader charges (4 atoms, 2,700 k-points): 36 s on 4 vCPUs (Intel Xeon)."]}}